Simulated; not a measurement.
{"formula": "FeAs2", "space_group": "Pnnm", "property": "point defect", "of": {"defect": "Sn on As's site"}, "method": {"name": "HSE06 supercell at one k-point, with the atoms held where r²SCAN left them after a search in PBEsol, and corrected for its size", "program": "VASP 6.6.1, with our DFT code for the band gap and the permittivities, and pydefect 0.10.1 for the correction"}, "notes": ["Charges from +3 to −1 were calculated, in a supercell of 48 atoms whose images lie 9.8 Å apart. There, at one mean-value k-point, away from Γ, VASP relaxed 16 defect structures with PBEsol, and then, with r²SCAN, the best at each charge that the defect held. A relaxation stops, often at its first step in the second functional, once it is predicted to gain under 4 meV more in the first or 8 meV in the second, and that gain is counted. One that runs out of steps may have up to 50 meV left. The size correction (after Kumagai and Oba) uses a static permittivity of 31 to 42 by axis.", "Each charge's spin was chosen at a k-point that splits degenerate levels, and in PBEsol unless another came close there, so a higher one may be the true one. Only the nearest neighbours are listed, so longer bonds may be left out.", "HSE06 may make the gap of a non-magnetic compound of Fe far too wide, as it does pyrite's by over 1 eV, so levels may lie nearer one edge or both than is given."], "caution": "Some of these results are doubtful; see the notes after them.", "structure": {"cell": {"a": 5.25, "b": 5.966, "c": 2.873}, "sites": [["Fe", "2a", 0, 0, 0], ["As", "4g", 0.1787, 0.363, 0]], "relaxed_in": "r²SCAN", "starting_structure": "a measured one from the Crystallography Open Database"}, "values": {"host_band_gap_eV": 1.31}, "ground_state": {"method": "r²SCAN", "program": "our DFT code", "energy_above_hull_meV_per_atom": 0, "magnetic_order": "none"}, "notes_on_the_results": {"notes": ["VASP then ran HSE06 on three of the defect's structures and on the perfect cell, with the atoms held. Those are the states that were stable in r²SCAN or might become so, and the hybrid hasn't tested any other charge. The valence-band top is the perfect cell's highest level, moved by r²SCAN's step from its k-point to the true top, and the gap of 1.3 eV is HSE06's by our DFT code.", "A charge of +2 isn't counted, since its last carriers are probably the band's own, which only so small a cell holds near the defect.", "As the Fermi level rises through the gap, the defect's charge seems to go from +2 to +1, then 0. (+2/+1) isn't settled, and came out 0.59 eV above the valence-band top and 0.72 eV below the conduction-band bottom. (+1/0) isn't settled: at a charge of 0, a further electron may well be held like the one before it, but this method can't show by how much. It isn't known whether the defect can turn negative.", "Counting from the valence-band top, the study from r²SCAN's energies, in the same gap, has (+1/−1) unsettled at 0.60 eV. Not all of that study's levels are settled.", "At a charge of +1, with two unpaired electrons, it has 3 Fe at 2.48 to 2.52 Å and 3 As at 2.65 to 2.86 Å, where As had 3 Fe at 2.36 Å and 3 As at 2.49 to 2.87 Å. At a charge of +2, with one unpaired electron, it has 3 Fe at 2.46 to 2.51 Å and 3 As at 2.83 to 2.86 Å, where As had 3 Fe at 2.36 Å and 3 As at 2.49 to 2.87 Å.", "At a charge of +2, HSE06 leaves a force of 1.7 eV/Å, net of any in the perfect cell, on an atom, so that state might gain up to some tenths of an eV by relaxing. At a charge of +2 a carrier has a wide orbital, which in so small a cell gains up to 0.18 eV too much by exchange with itself, so it may be bound that much less.", "At a charge of +2 and +1 the host's own atoms have taken moments in the hybrid, which the runs without spin lack. That can make it far too stable, so these levels and energies can't be trusted. Not every starting structure settled in the search for a distortion that traps a hole at a charge of −1, so a lower state at a charge of 0 may have been missed.", "The remaining notes are on the crystal's structure and ground state.", "At its size, the gap in r²SCAN is typically 20 to 40% too narrow, by our tests, and can be under half the real one."], "on_the_method": {"known_error": "Only two deep acceptors' levels were checked, which were 0.06 and 0.13 eV deeper than measured."}}, "run_times": {"this_property": ["Our DFT code, r²SCAN single point (6 atoms, 108 k-points): 5 s on 4 vCPUs (AMD EPYC).", "Our DFT code, HSE06 single point with band energies (6 atoms, 250 k-points, bands at 5 k-points): 1.9 min on 16 vCPUs (AMD EPYC).", "Our DFT code, r²SCAN single point with band energies (6 atoms, 250 k-points, bands at 4 k-points): 8 s on 4 vCPUs (AMD EPYC).", "Our DFT code, r²SCAN DFPT Γ-point phonons, permittivity and Born charges with their ground state (6 atoms, 440 k-points, further k-points of its own for the field's response): 33 s on 16 vCPUs (AMD EPYC).", "pydefect, finite-size charge corrections, 21 runs: 2 to 3 s each on 4 vCPUs (AMD EPYC), summing to 49 s.", "Its runs, timed or not, include those on the perfect crystal, and the semilocal search for the defect's structures."]}}